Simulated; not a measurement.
{"formula": "C16H20O", "space_group": "P2_1", "property": "effective masses", "method": {"name": "r²SCAN+rVV10 without spin–orbit coupling or phonons, as the bare bands' conductivity masses, averaged over each edge's carriers at 300 K", "program": "The DFT code and BoltzTraP2 26.3.1", "known_error": "We have no test on crystals of molecules or on bands as narrow as its electrons', whose masses depend strongly on the functional, and whose real carriers often hop as small polarons."}, "notes": ["A carrier's mass is the harmonic mean over directions.", "The distance to the next band is the least at one k-point, among the states within 0.1 eV of the edge.", "Values are capped at 50 mₑ. A heavier mass is only rough, and the interpolation's noise can make it far too light.", "Coordinates of k are in the reciprocal axes of the conventional cell.", "The remaining notes are on the crystal's structure and ground state.", "In a crystal of molecules, the gap in r²SCAN+rVV10 was typically 35 to 45% narrower than by G₀W₀ in our tests."], "structure": {"cell": {"a": 11.522, "b": 4.582, "c": 11.968, "beta": 93}, "sites": [["C", "2a", -0.0034, 0, 0.1609], ["C", "2a", 0.0032, 0.8771, 0.2796], ["C", "2a", 0.1061, 0.9286, 0.1], ["C", "2a", 0.1123, 0.9832, 0.3473], ["C", "2a", 0.1159, 0.8461, 0.4621], ["C", "2a", 0.1986, 0.6754, 0.5024], ["C", "2a", 0.2142, 0.0403, 0.1659], ["C", "2a", 0.222, 0.9226, 0.2853], ["C", "2a", 0.2824, 0.5074, 0.5421], ["C", "2a", 0.3179, 0.4948, 0.8043], ["C", "2a", 0.3272, 0.3409, 0.9043], ["C", "2a", 0.3849, 0.6188, 0.6144], ["C", "2a", 0.3975, 0.4486, 0.7223], ["C", "2a", 0.4156, 0.1368, 0.9229], ["C", "2a", 0.4859, 0.2445, 0.7413], ["C", "2a", 0.4947, 0.0889, 0.8412], ["H", "2a", 0.0062, 0.6378, 0.2756], ["H", "2a", 0.0144, 0.7379, 0.836], ["H", "2a", 0.041, 0.8869, 0.5119], ["H", "2a", 0.0747, 0.4331, 0.6766], ["H", "2a", 0.0804, 0.4139, 0.8852], ["H", "2a", 0.1009, 0.0208, 0.0155], ["H", "2a", 0.1042, 0.221, 0.3581], ["H", "2a", 0.1125, 0.6909, 0.09], ["H", "2a", 0.2115, 0.2798, 0.1683], ["H", "2a", 0.2358, 0.6855, 0.2831], ["H", "2a", 0.25, 0.6571, 0.7904], ["H", "2a", 0.2665, 0.383, 0.9688], ["H", "2a", 0.2796, 0.2734, 0.5257], ["H", "2a", 0.2928, 0.9802, 0.124], ["H", "2a", 0.2975, 0.0149, 0.3319], ["H", "2a", 0.3692, 0.8482, 0.6344], ["H", "2a", 0.4238, 0.016, 1.0007], ["H", "2a", 0.4367, 0.4289, 0.1451], ["H", "2a", 0.4516, 0.7075, 0.3217], ["H", "2a", 0.4972, 0.7795, 0.5128], ["O", "2a", 0.4903, 0.5981, 0.5568]], "relaxed_in": "r²SCAN+rVV10", "starting_structure": "a measured one from the Crystallography Open Database"}, "values": {"electron_mass_mₑ": 3.5, "electron_masses_by_direction_mₑ": {"along b": 1.3, "at 4° from [101]": 22, "at 6° from [10−1]": 27}, "electron_density_of_states_mass_mₑ": 4.2, "effective_density_of_conduction_states_at_300_K_per_cm3": 2.2e+20, "conduction_bottom_at": "zone-boundary point k = (0.5, 0, −0.5)", "distance_to_the_next_conduction_band_eV": 0.01, "hole_mass_mₑ": 2.9, "hole_masses_by_direction_mₑ": {"along b": 0.97, "at 7° from the normal to the bc plane": "over 50", "at 7° from c": "over 50"}, "hole_density_of_states_mass_mₑ": 7.6, "effective_density_of_valence_states_at_300_K_per_cm3": 5.2e+20, "valence_top_at": "zone-boundary point k = (0.5, 0.5, −0.5)", "distance_to_the_next_valence_band_eV": 0.0}, "ground_state": {"method": "r²SCAN+rVV10", "program": "dft", "energy_above_hull_meV_per_atom": 156, "magnetic_order": "none"}, "notes_on_the_results": {"notes": ["Holes, whose edge lies at the zone-boundary point k = (0.5, 0.5, −0.5): 0.97 mₑ along b, 92 at 7° from the normal to the bc plane and 170 at 7° from c, with a harmonic mean of 2.85. Their density-of-states mass, with all bands and valleys, is 7.59 mₑ. Two bands meet at the edge, to within 5 meV.", "The remaining notes are on the crystal's structure and ground state.", "Its volume ends 6% smaller than in the measured structure from which it began. The calculation leaves out thermal and zero-point expansion."]}, "run_times": {"this_property": ["r²SCAN+rVV10 single point with band energies, 6 runs (74 atoms, 20 k-points): from 15 s (bands at 1 k-point) to 2.2 min (bands at 252 k-points) on 16 vCPUs (Intel Xeon), summing to 8.3 min.", "BoltzTraP2, band interpolation and Boltzmann transport (74 atoms, 7 bands, 448 irreducible k-points): 3 s on 4 vCPUs (Intel Xeon).", "Together these used 2.2 vCPU-hours."]}}